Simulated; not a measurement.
{"formula": "Y3AlN", "space_group": "Cmcm", "property": "altermagnetism and spin splitting", "method": {"name": "r²SCAN", "program": "dft", "known_error": "Its classing of a given order agreed with a second analysis for all 137 antiferromagnets in our tests, so it is as sure as the calculated order and structure."}, "notes": ["The remaining notes are on the crystal's structure and ground state.", "r²SCAN can give a metal moments that are too large, or that the real one lacks, and can choose the wrong order."], "structure": {"cell": {"a": 3.59, "b": 12.789, "c": 9.633}, "sites": [["Y", "4c", 0, 0.0457, 0.25], ["Y", "8f", 0, 0.3764, 0.0451], ["Al", "4c", 0, 0.7426, 0.25], ["N", "4a", 0, 0, 0]], "relaxed_in": "r²SCAN", "starting_structure": "a calculated one from the Alexandria database"}, "values": {"is_altermagnet": false, "largest_spin_moment_within_a_sphere_μB": 0.08}, "ground_state": {"method": "r²SCAN", "program": "dft", "energy_above_hull_meV_per_atom": 97, "magnetic_order": "antiferromagnetic"}, "notes_on_the_results": {"notes": ["In the calculated order, spins are parallel out to 3.59 Å, and opposed in all of the Y2–Y2 pairs at 3.80 Å and in none at 3.95 Å. An element's sites are numbered as they come in the structure. The real crystal's pattern can be another.", "It isn't an altermagnet, since a translation takes one spin's atoms to the other's, which makes the two spins' bands the same at every k-point. None of the orders that were searched is one.", "The remaining notes are on the crystal's structure and ground state.", "The crystal lies 97 meV per atom above another structure of this formula, one built by analogy with a form of Dy₃AlN, in space group Pm-3m."]}}